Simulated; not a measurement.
{"formula": "Sr2Pd3In", "space_group": "R-3m", "property": "optical response and colour of a metal", "method": {"name": "r²SCAN", "program": "dft", "known_error": "In our tests on 21 metals, its reflectance near 633 nm missed the measured one by 4 percentage points in the median, but by 19 to 28 in copper, TiN and AuAl₂, and in an earlier test by 38 in VN."}, "notes": ["The spectrum is that of independent particles, without local fields or spin–orbit coupling. The free electrons' damping isn't calculated, but taken as 0.1 eV. The transitions between bands are smeared by 0.1 eV, and their lifetimes, which would smooth peaks and dips, are left out.", "A reflectance is a flat surface's at normal incidence, and the colour is that of its mirror reflection in daylight. They and ε are means over polarisations. The film is free-standing and has that mean ε, and the sunlight is AM1.5G. The sphere is far smaller than the wavelength, and a value for a range is a mean over photon energy.", "The lowest plasmon is taken as the first energy at which ε₁ rises through zero with an ε₂ under 2, or under 5 if that zero is sharp. The strongest peak of energy loss can lie far higher."], "structure": {"cell": {"a": 5.89, "c": 13.134}, "sites": [["Sr", "6c", 0, 0, 0.3727], ["Pd", "9d", 0.5, 0, 0.5], ["In", "3a", 0, 0, 0]], "relaxed_in": "r²SCAN", "starting_structure": "a calculated one from the Alexandria database"}, "values": {"unscreened_plasma_energy_of_free_electrons_eV": 3.98, "least_unscreened_plasma_energy_over_polarisations_eV": 3.69, "polarisation_of_plasmon_and_onset": "along c", "lowest_plasmon_eV": 7.92, "interband_onset_eV": null, "reflectance_percent": {"450 nm": 49, "550 nm": 54, "633 nm": 64, "650 nm": 65}, "permittivity_at_633_nm": {"ε1": -7.8, "ε2": 11}, "interband_ε2": {"0.5 eV": 34, "0.75 eV": 45, "1 eV": 41, "1.25 eV": 32, "1.5 eV": 20, "2 eV": 11, "3 eV": 7.1, "5 eV": 4.9}, "plasmonic_quality_−ε1/ε2_at_633_nm": 0.69, "colour_CIELAB": {"L*": 79, "a*": 7, "b*": 6, "C*": 9}, "sunlight_absorbed_by_an_opaque_piece_percent": 39, "daylight_through_a_10_nm_film_percent": 39, "width_of_hyperbolic_range_eV": 0.0, "absorption_of_a_small_sphere_in_water_um2_per_um3": {"400 to 700 nm": 28, "700 to 1350 nm": 4.9}, "mean_interband_ε2_from_800_to_2500_nm": 36}, "ground_state": {"method": "r²SCAN", "program": "dft", "energy_above_hull_meV_per_atom": 20, "magnetic_order": "none"}, "notes_on_the_results": {"notes": ["The free electrons' plasma energy is 3.98 eV (3.7 across c and 4.5 along c). The plasmon is given for light polarised along c, where the crystal conducts best. That polarisation's ε₁ first rises through zero at 4.88 eV, but with an ε₂ of 5.1 that is too damped to count as a plasmon. The lowest zero that is sharp, or has little loss, is the plasmon at 7.92 eV. By axis, the lowest plasmons are: none under 8 eV (a zero at 0.56 eV is too damped) across c and 7.92 eV (a zero at 4.88 eV is too damped) along c.", "Up to 8 eV, the mean ε₂ of the transitions between bands has local peaks of 46 at 0.7 eV and 2.6 at 7.3 eV. For light polarised along c, the ε₂ of the transitions between bands is already over 1 at 0.3 eV, the lowest energy that is looked at, so no onset is given. A clear window, in which it stays under 1 just above the plasmon, is looked for only where the plasmon lies under 5 eV.", "At 633 nm, by axis, ε is −6.3 + 13i across c and −11 + 7.5i along c. Depending on the polarisation, it reflects 59% across c and 74% along c, a contrast of 15 points.", "The absorption of a small sphere of it in water has no strong, clear peak between 0.5 and 5 eV, but rises to 69 μm² per μm³ by 5 eV. The sphere's plasmon needs ε₁ near −3.5 and a small ε₂.", "From 7.29 eV to 7.91 eV, ε₁ is negative for one polarisation and positive for another, and that is the widest of several such stretches. But to count as hyperbolic it has to be larger in size than ε₂ in both, and no such range is 0.05 eV wide. Within that stretch it comes nearest at 7.78 eV, where ε is 0.29 + 2.3i across c and −0.22 + 1.8i along c."]}, "run_times": {"this_property": ["r²SCAN single point with independent-particle optics (6 atoms, 8×8×8 k-mesh, 107 bands, k·p interpolation between the k-points): 73 s on 4 vCPUs (AMD EPYC)."]}}